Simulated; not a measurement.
{"formula": "Nb6WRh", "space_group": "Pm-3", "property": "orbital make-up of the electronic states", "method": {"name": "r²SCAN, with Löwdin's projections of the states", "program": "our DFT code", "known_error": "In our tests on 61 crystals, our DFT code and VASP agreed within 0.05 eV on a centre and 1 point on a share nine times in ten, but another choice of orbitals often changes a share by 10 to 60% of itself, and typically moves a centre by 0.1 eV, or by 0.3 for an early metal's d and 0.7 for a metal's p."}, "notes": ["Our DFT code projects the states on free atoms' orbitals, made orthogonal by Löwdin's method, and our own script averages over energy, so counts and shares are approximate.", "A shell's centre is the mean energy of the middle 80% of its filled states, over all its element's atoms, and its marks are the means around their 10% and 90% points. Its count includes its share of the bonds, so a formally empty shell has one too.", "Energies are from the Fermi level, and states are counted down to −12 eV, or −17 for Nb 4d and W 5d. A shell may have gaps between its marks, so its centre is a mean and needn't be a level. Weight in a distant band can pull a mark far out, and the centre too.", "Densities of states are of both spins, and are converged to about 5%, except beside narrow peaks and in dips. Those at the Fermi level are averaged over about 0.1 eV, so beside a steep edge they take in its tail.", "The rest of the states lies in shells that aren't named, such as most elements' outer s, or in no orbital, as between the atoms. Most metals' empty p shells aren't projected on, so their neighbours' counts and shares take in part of that weight.", "These states are calculated without spin–orbit coupling, which would split W 5d."], "values": {"filled_shells": {"Nb 4d": {"electrons_per_atom": 4.2, "centre_eV": -2.05, "lower_mark_eV": -4.0, "upper_mark_eV": -0.5}, "W 5d": {"electrons_per_atom": 4.9, "centre_eV": -1.97, "lower_mark_eV": -3.7, "upper_mark_eV": -0.4}, "Rh 4d": {"electrons_per_atom": 8.1, "centre_eV": -3.06, "lower_mark_eV": -4.1, "upper_mark_eV": -1.5}}, "states_at_the_fermi_level_per_eV_per_atom": 0.83, "mean_states_per_eV_per_atom_in_ranges_from_the_fermi_level": {"−1.5 to 0 eV": 1.13, "−0.3 to 0 eV": 0.92, "0 to 0.3 eV": 0.94, "0 to 1.5 eV": 0.75}, "shares_at_the_fermi_level_percent": {"Nb 4d": 69, "W 5d": 12, "Rh 4d": 6, "the rest": 13}, "states_at_the_fermi_level_per_eV_per_atom_of_its_element": {"Nb 4d": 0.76, "W 5d": 0.81, "Rh 4d": 0.36}}, "structure": {"cell": {"a": 5.182}, "sites": [["Nb", "6f", 0.2496, 0, 0.5], ["W", "1a", 0, 0, 0], ["Rh", "1b", 0.5, 0.5, 0.5]], "relaxed_in": "r²SCAN", "starting_structure": "a calculated one from the Alexandria database"}, "ground_state": {"method": "r²SCAN", "program": "our DFT code", "energy_above_hull_meV_per_atom": 42, "magnetic_order": "none"}, "notes_on_the_results": {"notes": ["Within 1.5 eV of the Fermi level the density of states, per eV and atom and averaged over about 0.1 eV, is highest (1.34) at −0.50 eV. Within 1.5 eV of the Fermi level it is lowest (0.54) at the upper end of that range."]}, "run_times": {"this_property": ["Our DFT code, r²SCAN single point with density of states (8 atoms, 7×7×7 k-mesh, 13×13×13 k-mesh for the density of states): 31 s on 4 vCPUs (Intel Xeon)."]}}